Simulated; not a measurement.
{"formula": "NaFeF4", "space_group": "P2_1/c", "property": "relaxed structure and formation energy", "method": {"name": "r²SCAN+U (U = 2.5 eV on Fe)", "program": "dft", "known_error": "On oxides and halides with a U in our tests, it missed measured formation enthalpies by 0.03 eV per atom and volumes by 1% on average. Its competing phases and elements may have used any of our builds. Put on one zero, their energies agreed within 0.13 meV per atom in nine of ten, but about one magnetic run in fifty ended in another state."}, "notes": ["A learned potential took the relaxation's first steps, and DFT finished it. No distortion of lower symmetry was looked for, except any that an order of spins or orbitals brings, so the crystal may be unstable against one.", "The hull is built from a list of measured and predicted phases of these elements, in the same method. Most of those were relaxed by a learned potential and then loosely by DFT, which in a few left the potential's cell as it was.", "The energies of the metals with a U, and of O₂, F₂ and Cl₂, each have a shift that is fitted to measured formation enthalpies.", "In our tests on fluorides of Cr and Co, the method favoured the metal's higher valence by about 0.2 eV per metal atom, which bears on the energy above the hull.", "A label such as F1 counts that element's sites, in the structure's order.", "The formation energy is relative to bcc Na, Fe's fitted energy and F₂'s fitted energy.", "In our tests on five chlorides and bromides, the gap in r²SCAN with a U was up to 1.5 eV too narrow. We have tested no fluoride, whose gap may be several eV too narrow.", "r²SCAN+U can choose the wrong magnetic order, or give one to a crystal that really has none."], "caution": "Some of these results are doubtful; see the notes after them.", "structure": {"cell": {"a": 7.851, "b": 5.309, "c": 7.512, "beta": 101.17}, "sites": [["Na", "4e", 0.1368, 0.2181, 0.3887], ["Fe", "4e", 0.3276, 0.7411, 0.1993], ["F", "4e", 0.1263, 0.538, 0.1857], ["F", "4e", 0.1872, 0.0217, 0.124], ["F", "4e", 0.3323, 0.6408, 0.9494], ["F", "4e", 0.4595, 0.0625, 0.7949]], "relaxed_in": "r²SCAN+U (U = 2.5 eV on Fe)", "before_relaxation": {"source": "a measured one from the Crystallography Open Database", "space_group": "P2_1/c", "cell": {"a": 7.908, "b": 5.351, "c": 7.531, "beta": 101.92}, "sites": [["Na", "4e", 0.1289, 0.2229, 0.3935], ["Fe", "4e", 0.3275, 0.7443, 0.2015], ["F", "4e", 0.133, 0.5352, 0.186], ["F", "4e", 0.181, 0.0145, 0.129], ["F", "4e", 0.3321, 0.6518, 0.9519], ["F", "4e", 0.4681, 0.0492, 0.7908]]}}, "values": {"formation_energy_eV_per_atom": -2.793, "energy_above_hull_meV_per_atom": 0, "band_gap_eV": 3.82, "gap_is_direct": true, "least_direct_gap_eV": 3.82, "density_g_per_cm3": 3.35, "volume_Å3_per_atom": 12.8, "magnetic_order": "antiferromagnetic", "kind_of_order_is_decided_in_this_method": true, "net_moment_μB_per_formula_unit": 0.0, "dimensions_of_bonding": 3, "is_polar": false, "nearest_neighbours_Å": {"Fe–F": 1.87, "Na–F": 2.22}, "neighbours": {"Na": "8 F (6 at 2.22 to 2.63 and 2 at 2.99 to 3.00 Å)", "Fe": "6 F at 1.87 to 1.97 Å [FeF₆ octahedron, angles 86 to 95°]", "F1": "1 Fe at 1.90 Å and 3 Na (1 at 2.25, 1 at 2.27 and 1 at 2.63 Å)", "F2": "1 Fe at 1.87 Å and 3 Na (1 at 2.22, 1 at 2.35 and 1 at 3.00 Å)", "F3": "2 Fe at 1.96 and 1.97 Å (146° apart) and 1 Na at 2.43 Å", "F4": "2 Fe at 1.96 and 1.97 Å (146° apart) and 1 Na at 2.99 Å"}, "shortest_distances_of_other_pairs_Å": {"Na–Fe": 3.39, "Fe–Fe": 3.76, "Na–Na": 3.76}, "lowest_mixture_of_other_formulas": [{"formula": "Na3FeF6", "space_group": "P2_1/c", "share_of_atoms": 0.556, "formation_energy_eV_per_atom": -2.903}, {"formula": "FeF3", "space_group": "R-3c", "share_of_atoms": 0.444, "formation_energy_eV_per_atom": -2.638, "structure_is_from": "the Materials Project"}], "energy_above_that_mixture_meV_per_atom": -8}, "measured": ["Measured at an unlisted temperature: a = 7.908 Å, b = 5.351 Å, c = 7.531 Å and β = 101.92° (Journal of Chemical Research (Synopsis), page 202, 1981; COD 1527271). The relaxed volume is 1.5% smaller. In the measured cell, the relaxed fractional coordinates put every atom within 0.11 Å of its measured place.", "Measured: density 3.28 g/cm³ (NaNbO2F2 type, single crystal, measured density).", "Measured: volume 12.99 Å³/atom (diffraction)."], "notes_on_the_results": {"notes": ["In a separate calculation of its elastic constants at 0 K, a strain lowered the structure's energy, so it came out mechanically unstable. These values are for it undistorted.", "Through its 8 F, Na shares edges with 6 Na and 4 Fe, and corners with 2 Fe. Through its 6 F, Fe shares edges with 4 Na, and corners with 2 Na and 4 Fe (Fe–F–Fe 146°).", "The relaxed crystal is itself among the listed phases, one from the Materials Project, and the Materials Project or the COD lists a sample in its space group.", "Occupations of the d shells' natural orbitals, out of 1 for each spin, with U = 2.5 eV on Fe: Fe, majority 0.99 × 5 and minority 0.22, 0.19, 0.09, 0.08 × 2.", "The band gap is direct, at the zone-boundary point k = (0.5, 0, 0). The conduction bands are as low at the zone-boundary point k = (0.5, 0, −0.5), to within 0.01 eV. Here k is in the reciprocal axes of the conventional cell."]}, "run_times": {"relaxation_and_ground_state": ["The learned potential PET-OMat, first guess at the structure, which DFT may not use (24 atoms): 10 s on 4 vCPUs (AMD EPYC).", "r²SCAN+U single point, 6 runs (24 atoms, 32 k-points): from 9 s (light settings) to 21 s (spin-polarised, light settings) on 4 vCPUs (AMD EPYC), summing to 97 s.", "r²SCAN+U single point, 14 runs (spin-polarised): from 6 s (24 atoms, 36 k-points, light settings) to 22 s (24 atoms, 120 k-points) on 16 vCPUs (AMD EPYC), summing to 2.6 min.", "r²SCAN+U relaxation, 2 runs (24 atoms, 32 k-points, spin-polarised, 7 steps): 13 to 22 s each on 16 vCPUs (AMD EPYC).", "r²SCAN+U single point with band energies, 2 runs (24 atoms, 120 k-points, spin-polarised): 30 s (bands at 47 k-points) and 46 s (bands at 136 k-points) on 16 vCPUs (AMD EPYC).", "Together these used 79 vCPU-minutes."]}}